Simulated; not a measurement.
{"material": "amorphous Fe₆₄B₂₂Si₁₄", "nominal_atomic_percent": {"B": 22.0, "Fe": 64.0, "Si": 14.0}, "how_its_cells_were_made": "The learned potential PET-OMat-S 1.0 cooled 4 melts of about 100 atoms (starting temperature 2500 to 2600 K) at 68 to 71 K/ps, with its pressure corrected to DFT's, to 45% of their starting temperature, and then to 300 K in a few ps. VASP, in r²SCAN at one k-point, with collinear spin from a ferromagnetic start, then relaxed each glass's atoms and volume at 0 K. So fast a quench leaves more disorder than a real glass has, and the composition may really crystallise or unmix.", "cell": "Number 4 of 4. One cell's values scatter about the glass's.", "atoms_in_the_cell": {"B": 22, "Fe": 64, "Si": 14}, "structure": {"method": "A learned potential's quench, relaxed in r²SCAN by VASP.", "cubic_cell_side_angstrom": 10.114, "positions_angstrom": {"B": [[1.45, 0.06, 8.89], [1.41, 8.37, 2.7], [3.28, 5.98, 2.41], [2.71, 7.9, 3.83], [1.07, 1.72, 3.31], [3.4, 3.21, 0.39], [0.31, 1.39, 8.54], [4.03, 2.02, 3.17], [7.97, 5.95, 6.18], [2.52, 6.65, 5.22], [1.41, 1.18, 1.67], [4.73, 4.23, 10.01], [0.12, 8.55, 1.39], [6.38, 4.78, 0.34], [5.42, 0.27, 8.34], [7.43, 3.47, 4.4], [9.92, 2.44, 9.95], [9.44, 9.5, 4.51], [8.31, 0.09, 5.61], [0.84, 2.85, 6.09], [8.97, 3.9, 3.64], [4.52, 8.59, 3.76]], "Fe": [[7.23, 9.86, 7.35], [0.4, 3.45, 8.1], [4.5, 0.57, 6.67], [6.36, 0.26, 10.05], [0.82, 3.58, 4.13], [4.34, 2.07, 8.95], [3.78, 8.26, 5.69], [6.78, 1.54, 5.37], [2.59, 0.12, 3.24], [6.53, 7.6, 3.47], [5.24, 6.15, 1.46], [2.49, 2.8, 2.22], [8.76, 1.83, 3.93], [5.94, 6.68, 5.83], [6.2, 2.6, 0.33], [3.56, 8.03, 1.91], [4.21, 6.6, 3.96], [0.47, 8.19, 9.32], [8.34, 1.48, 9.01], [4.76, 0.5, 4.26], [0.08, 10.1, 2.73], [2.81, 2.29, 4.97], [1.32, 6.0, 8.69], [9.93, 9.69, 7.34], [1.97, 9.46, 0.87], [1.07, 8.47, 4.89], [2.21, 1.77, 7.41], [8.05, 5.69, 4.22], [8.41, 3.99, 0.02], [7.27, 6.61, 9.71], [3.63, 9.93, 9.31], [8.16, 1.33, 1.39], [5.02, 8.37, 7.78], [7.99, 8.82, 1.33], [9.31, 7.72, 3.14], [7.36, 3.83, 2.3], [0.96, 4.23, 0.19], [0.57, 0.98, 5.11], [6.45, 1.95, 7.74], [9.99, 2.81, 1.92], [7.63, 9.84, 3.54], [5.04, 6.18, 8.98], [3.11, 4.2, 8.44], [9.1, 1.79, 6.7], [1.65, 4.83, 6.35], [3.12, 5.34, 0.57], [1.91, 1.89, 9.93], [6.64, 4.26, 6.08], [4.84, 3.77, 2.02], [1.27, 6.86, 1.23], [4.24, 5.04, 5.99], [9.17, 4.08, 5.77], [4.06, 1.13, 1.28], [0.45, 6.06, 4.61], [9.99, 0.29, 0.22], [2.26, 8.76, 7.61], [6.18, 9.06, 5.38], [8.51, 7.95, 5.59], [5.53, 9.51, 2.22], [5.93, 4.18, 8.33], [5.18, 3.1, 4.41], [9.14, 5.8, 7.88], [9.56, 5.28, 2.28], [3.11, 7.53, 9.63]], "Si": [[8.13, 3.62, 7.84], [1.56, 4.85, 2.33], [4.52, 2.91, 6.72], [3.26, 6.59, 7.38], [7.62, 6.35, 1.84], [2.52, 0.05, 5.69], [8.28, 9.02, 9.17], [9.5, 6.16, 0.1], [5.39, 8.2, 0.21], [0.53, 7.29, 6.83], [6.24, 1.71, 2.76], [3.01, 4.57, 4.15], [5.89, 5.17, 3.8], [7.26, 7.41, 7.58]]}}, "density": {"method": "The volume that VASP's r²SCAN gave after the learned potential's quench.", "known_error": "Against 31 measured amorphous metals it was 3% high on average, and its root-mean-square error in a change was 9%.", "g_per_cm3": 6.75}}